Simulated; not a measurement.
{"formula": "EuSbO4", "space_group": "P2_1/c", "property": "effective masses", "method": {"name": "r²SCAN without spin–orbit coupling or phonons, as the bare bands' conductivity masses, averaged over each edge's carriers at 300 K", "program": "The DFT code and BoltzTraP2 26.3.1", "known_error": "We have no test on magnets or on bands as narrow as its electrons' and holes', whose masses depend strongly on the functional, and whose real carriers often hop as small polarons."}, "notes": ["A carrier's mass is the harmonic mean over directions.", "The distance to the next band is the least at one k-point, among the states within 0.1 eV of the edge.", "A density-of-states mass is that of one band with both spins which would hold as many carriers.", "Spin–orbit coupling on its heavy atoms can change the masses markedly.", "The moments are held in their order, which a real crystal may have lost at 300 K. Another order, even of nearly the same energy, can halve or double a heavy mass.", "Values are capped at 50 mₑ. A heavier mass is only rough, and the interpolation's noise can make it far too light.", "Coordinates of k are in the reciprocal axes of the conventional cell.", "The remaining notes are on the crystal's structure and ground state.", "r²SCAN puts Eu's filled 4f levels too high, which narrows the gap of a compound of divalent Eu or closes it, and its volume can be 5% too small. It also binds trivalent Eu too weakly, by about 0.6 eV for each Eu atom beyond its usual error, in our test against measurement.", "Beside the open 4f shell of trivalent Ce, Eu or Yb, the gap in r²SCAN usually opens at the 4f levels, and was 4 to 8 times too narrow in our tests on five oxides.", "r²SCAN can choose the wrong magnetic order, or give one to a crystal that really has none."], "caution": "Some of these results are doubtful; see the notes after them.", "structure": {"cell": {"a": 7.652, "b": 5.416, "c": 7.578, "beta": 99.72}, "sites": [["Eu", "4e", 0.1444, 0.228, 0.3958], ["Sb", "4e", 0.3371, 0.7316, 0.1959], ["O", "4e", 0.12, 0.519, 0.1708], ["O", "4e", 0.1683, 0.5006, 0.6274], ["O", "4e", 0.331, 0.6334, 0.9418], ["O", "4e", 0.4393, 0.0878, 0.8036]], "relaxed_in": "r²SCAN", "starting_structure": "a calculated one from the Materials Project"}, "values": {"electron_mass_mₑ": 14, "electron_masses_by_direction_mₑ": {"along b": 7.2, "at 4° from the normal to the ab plane": 15, "at 4° from a": "over 50"}, "electron_density_of_states_mass_mₑ": 9.2, "effective_density_of_conduction_states_at_300_K_per_cm3": 7e+20, "conduction_bottom_at": "near k = (0.5, 0.24, 0)", "distance_to_the_next_conduction_band_of_its_spin_eV": 0.0, "distance_to_the_conduction_bottom_of_the_other_spin_eV": 1.99, "hole_mass_mₑ": 6.5, "hole_masses_by_direction_mₑ": {"along b": 4.5, "at 2° from c": 4.6, "at 2° from the normal to the bc plane": 47}, "hole_density_of_states_mass_mₑ": 6.5, "effective_density_of_valence_states_at_300_K_per_cm3": 4.2e+20, "valence_top_at": "zone-boundary point k = (0.5, 0, 0)", "distance_to_the_next_valence_band_of_its_spin_eV": 0.0, "distance_to_the_valence_top_of_the_other_spin_eV": 0.77}, "ground_state": {"method": "r²SCAN", "program": "dft", "energy_above_hull_meV_per_atom": 0, "magnetic_order": "ferromagnetic", "kind_of_order_is_decided_in_this_method": false}, "notes_on_the_results": {"notes": ["Electrons, whose edge lies at a point near k = (0.5, 0.24, 0): 7.20 mₑ along b, 15.2 at 4° from the normal to the ab plane and 79 at 4° from a, with a harmonic mean of 13.8. Their density-of-states mass, that of one band with both spins which would hold as many carriers as all their valleys do, is 9.23 mₑ. At the edge's own wavevector, the next band of its spin lies 0.13 eV higher. Among the states within 0.1 eV of the edge, that vertical distance falls to zero. The other spin's edge lies about 1.99 eV higher.", "HSE06 puts the valence top near k = (0.32, 0, −0.02), so the holes' masses may differ from these.", "The gap of these bands, 0.54 eV, is well under HSE06's, 3.54, so their edges may be other states than the real ones, or have other shapes.", "The remaining notes are on the crystal's structure and ground state.", "Its Eu has a moment of about 6 μB, which marks it as trivalent, or nearly so. The real trivalent ion has no moment in its ground state, since its orbital moment, which is left out here, cancels its spin. r²SCAN also puts its one empty majority-spin 4f level at or just above the Fermi level, which closes any real gap or makes it far too narrow.", "The magnetic order is undecided, since the lowest states are too close to rank with confidence."]}, "run_times": {"this_property": ["r²SCAN single point with band energies, 6 runs (24 atoms, 128 k-points, spin-polarised): from 21 s (bands at 1 k-point) to 82 s (bands at 320 k-points) on 16 vCPUs (AMD EPYC), summing to 6.2 min.", "BoltzTraP2, band interpolation and Boltzmann transport (24 atoms, 13 bands, 569 irreducible k-points): 8 s on 4 vCPUs (AMD EPYC).", "Together these used 1.7 vCPU-hours."]}}